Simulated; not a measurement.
{"formula": "CeNi2As2", "space_group": "P4/nmm", "property": "phonon spectrum", "method": {"name": "harmonic phonons by finite displacements in r²SCAN", "program": "The DFT code for the forces and phonopy 4.13 for the interpolation, with our own scripts for the force constants and sums", "known_error": "In our tests on crystals that r²SCAN makes magnetic metals, the highest optical frequency at Γ, without any longitudinal shift, was typically 4% from the measured one and at worst 19% (12 crystals), but it gave a stable ferromagnet (hcp Co) a large imaginary mode in two programs."}, "notes": ["The force constants are from frozen waves at 8 distinct wavevectors, on a superlattice that is at least 8 Å across. The softest waves were calculated again with more k-points.", "Its magnetic state has less symmetry than its space group, as has any distortion that comes with it, which can split modes, and where it makes two kinds of one named point, the softer is listed.", "The electrons are smeared by 0.15 eV, which weakens any anomaly that comes from the Fermi surface.", "On a superlattice under 10 Å across the displacements may be off by 5% or more, since it has few of the long waves on which they rest.", "The sums over the modes are given whether or not the crystal survives to each temperature, and leave out anharmonicity, thermal expansion, the electrons' part and the spins' part.", "The k-points can move a metal's low modes far: in our tests a denser mesh raised one by half in one metal, and made a large imaginary one real in another.", "The spectrum is that of this magnetic state, and weak moments that the real metal lacks could hide an instability.", "An instability that the Fermi surface causes between the calculated wavevectors could be missed, as could a weak one to a uniform strain.", "The Debye temperature is that of a Debye spectrum with the same mean frequency, and can lie far from the usual one, which rests on the sound waves.", "The dispersion's lines are in the reciprocal axes of the conventional cell, and run from Γ up to the wave that doubles the primitive cell. A point with * is interpolated, which is least sure for the lowest branches, and can make a real mode imaginary. On a superlattice under 10 Å across, a low mode with * can be off by half or more, as one was in our test of HfVGe. The moments make some equivalent directions unlike. Each line is only one of those, and its indices don't say which.", "The remaining notes are on the crystal's structure and ground state.", "r²SCAN leaves the 4f electron of trivalent Ce at the Fermi level, which can make an insulator a metal. A partly filled 4f shell has several states in r²SCAN, and a calculation can end in one that is up to 0.1 eV per atom above the lowest.", "r²SCAN can give a metal moments that are too large, or that the real one lacks, and can choose the wrong order."], "caution": "The crystal's structure or ground state is in some doubt; see the notes after the results.", "values": {"has_imaginary_modes": false, "highest_frequency_cm-1": 261, "optical_frequencies_at_gamma_cm-1": [32, 34, 88, 92, 95, 96, 112, 122, 122, 124, 127, 136, 150, 156, 168, 179, 184, 193, 204, 210, 221, 228, 232, 244, 247, 258, 261], "frequencies_at_zone_boundary_cm-1": {"Z": [21, 23, 50, 52, 61, 62, 79, 82, 111, 113, 116, 119, 123, 132, 132, 135, 151, 168, 185, 194, 196, 204, 210, 219, 228, 232, 242, 249, 258, 261], "X": [62, 62, 92, 92, 94, 94, 97, 97, 108, 108, 109, 109, 137, 137, 139, 139, 172, 173, 191, 191, 201, 201, 211, 212, 224, 225, 244, 244, 246, 246], "R": [62, 63, 88, 88, 91, 91, 100, 100, 109, 109, 111, 111, 132, 132, 150, 150, 171, 171, 191, 191, 201, 201, 210, 210, 224, 224, 244, 244, 247, 247], "M": [73, 73, 105, 105, 106, 106, 107, 107, 112, 112, 135, 135, 139, 139, 149, 149, 163, 163, 188, 188, 193, 193, 205, 205, 223, 223, 238, 238, 254, 254], "A": [73, 73, 104, 104, 105, 105, 109, 109, 119, 119, 130, 130, 135, 135, 150, 150, 163, 163, 190, 190, 195, 195, 201, 201, 223, 223, 239, 239, 254, 254]}, "dispersion_cm-1": {"(ζ, 0, 0)": {"ζ = 0": [0, 0, 0, 32, 34, 88, 92, 95, 96, 113, 122, 122, 124, 127, 136, 150, 156, 168, 179, 184, 193, 204, 210, 221, 228, 233, 244, 247, 258, 261], "ζ = 1/4*": [42, 46, 53, 86, 87, 88, 90, 99, 99, 116, 118, 119, 123, 124, 144, 150, 157, 173, 182, 187, 193, 201, 207, 217, 227, 238, 243, 245, 250, 257], "ζ = 1/2": [62, 62, 94, 94, 95, 95, 100, 100, 109, 109, 109, 109, 139, 139, 142, 142, 172, 172, 194, 194, 196, 196, 211, 211, 223, 223, 246, 246, 248, 248]}, "(ζ, ζ, 0)": {"ζ = 0": [0, 0, 0, 32, 34, 88, 92, 95, 96, 113, 122, 122, 124, 127, 136, 150, 156, 168, 179, 184, 193, 204, 210, 221, 228, 233, 244, 247, 258, 261], "ζ = 1/4*": [57, 72, 78, 81, 91, 98, 104, 106, 111, 111, 115, 120, 132, 135, 140, 148, 159, 172, 181, 186, 194, 197, 205, 215, 231, 234, 236, 243, 249, 259], "ζ = 1/2": [73, 73, 105, 105, 106, 106, 107, 107, 112, 112, 135, 135, 139, 139, 149, 149, 163, 163, 188, 188, 193, 193, 205, 205, 223, 223, 238, 238, 254, 254]}, "(0, 0, ζ)": {"ζ = 0": [0, 0, 0, 32, 34, 88, 92, 95, 96, 113, 122, 122, 124, 127, 136, 150, 156, 168, 179, 184, 193, 204, 210, 221, 228, 233, 244, 247, 258, 261], "ζ = 1/4*": [17, 19, 37, 38, 43, 75, 78, 104, 105, 106, 120, 122, 123, 129, 135, 143, 151, 168, 185, 189, 194, 204, 210, 220, 228, 232, 243, 248, 258, 261], "ζ = 1/2": [21, 23, 50, 52, 61, 62, 79, 82, 111, 113, 116, 119, 123, 132, 132, 135, 151, 168, 185, 194, 196, 204, 210, 219, 228, 232, 242, 249, 258, 261]}}, "density_of_states": {"bin_width_cm-1": 20, "percent_of_modes": [0, 1, 3, 7, 8, 19, 10, 8, 5, 12, 8, 9, 11, 0]}, "mean_frequency_cm-1": 155, "mean_frequency_by_element_cm-1": {"Ce": 109, "Ni": 158, "As": 175}, "debye_temperature_of_the_mean_frequency_K": 297, "widest_gap_cm-1": 0, "zero_point_energy_meV_per_atom": 28.8, "vibrational_free_energy_meV_per_atom": {"50 K": 28, "100 K": 24, "200 K": 4, "298 K": -27, "600 K": -167, "1000 K": -411}, "vibrational_entropy_J_per_K_mol_atoms": {"50 K": 3.6, "100 K": 12.1, "200 K": 25.9, "298 K": 35.1, "600 K": 52.0, "1000 K": 64.7}, "isochoric_heat_capacity_J_per_K_mol_atoms": {"50 K": 7.8, "100 K": 16.6, "200 K": 22.3, "298 K": 23.7, "600 K": 24.6, "1000 K": 24.8}, "isochoric_specific_heat_at_298_K_J_per_g_K": 0.291, "mean_on_site_force_constant_N_per_m": {"Ce": 104, "Ni": 100, "As": 150}, "rms_displacement_along_one_axis_at_298_K_Å": {"Ce": 0.077, "Ni": 0.102, "As": 0.081}, "rms_displacement_along_one_axis_at_0_K_Å": {"Ce": 0.035, "Ni": 0.048, "As": 0.039}, "rms_displacement_by_axis_at_298_K_Å": {"Ce": {"c": 0.079, "perpendicular to c": 0.075}, "Ni": {"c": 0.082, "perpendicular to c": 0.111}, "As": {"c": 0.077, "perpendicular to c": 0.082}}}, "structure": {"origin_choice": 2, "cell": {"a": 4.221, "c": 9.289}, "sites": [["Ce", "2c", 0.25, 0.25, 0.2459], ["Ni", "2a", 0.75, 0.25, 0], ["Ni", "2c", 0.25, 0.25, 0.6151], ["As", "2b", 0.75, 0.25, 0.5], ["As", "2c", 0.25, 0.25, 0.8709]], "relaxed_in": "r²SCAN", "starting_structure": "a calculated one from the Materials Project"}, "ground_state": {"method": "r²SCAN", "program": "dft", "energy_above_hull_meV_per_atom": 0, "magnetic_order": "antiferromagnetic"}, "notes_on_the_results": {"notes": ["The zone's boundary is listed only where a wave doubles the cell. The softest mode there has 55% of its kinetic energy on Ni, 33% on As and 11% on Ce, and moves the atoms mostly perpendicular to c. Ni moves furthest.", "The spectrum has no gap wider than 6 cm⁻¹.", "The forces are those of its calculated antiferromagnetic order at 0 K.", "The remaining notes are on the crystal's structure and ground state.", "Learned potentials relaxed some other structures of this formula and put them higher, and DFT didn't calculate them, so one may still be lower.", "In its magnetic order, a distortion strains the crystal by up to 0.6% and shifts atoms by up to 0.03 Å, which is averaged out in the structure that is given."]}, "run_times": {"this_property": ["r²SCAN single point, 83 runs (spin-polarised): from 2.0 min (20 atoms, 192 k-points) to 84 min (40 atoms, 96 k-points) on 16 vCPUs, summing to 43 h.", "r²SCAN single point, 11 runs (spin-polarised): from 11 min (20 atoms, 192 k-points) to 67 min (40 atoms, 200 k-points) on 32 vCPUs, summing to 8.6 h.", "r²SCAN single point, with its SCF unconverged (40 atoms, 200 k-points, spin-polarised): 87 min on 32 vCPUs (AMD EPYC).", "phonopy, phonon spectrum and thermal properties from given force constants (10 atoms): 2 s on 4 vCPUs (Intel Xeon).", "phonopy, phonon density of states from given force constants (10 atoms): 1 s on 4 vCPUs (Intel Xeon).", "phonopy, phonon dispersion from given force constants (10 atoms): 2 s on 4 vCPUs (Intel Xeon).", "Together these used 1003 vCPU-hours."]}}